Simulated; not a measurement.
{"formula": "CaMg2Ir", "space_group": "Pnma", "property": "Mössbauer parameters", "of": {"nucleus": "193Ir"}, "method": {"name": "r²SCAN", "program": "dft", "known_error": "These runs use's own PAW data, which differ from the ground state's."}, "notes": ["Spin–orbit coupling is left out, which can move the gradients at and beside Ir. In our tests it moved some heavy elements' by next to nothing, and Bi's in Bi₂Se₃ by over half."], "caution": "The crystal's structure or ground state is in some doubt; see the notes after the results.", "values": {"sites": {"Ir": {"isomer_shift_mm_per_s": 1.42, "quadrupole_splitting_mm_per_s": 1.64, "Vzz_1e21_V_per_m2": 10.4, "asymmetry": 0.33, "Vzz_axis": "at 68° to its shortest bond (to Mg)"}}}, "structure": {"cell": {"a": 7.859, "b": 7.803, "c": 5.619}, "sites": [["Ca", "4c", 0.0329, 0.25, 0.0979], ["Mg", "8d", 0.1647, 0.0587, 0.606], ["Ir", "4c", 0.373, 0.25, 0.8867]], "relaxed_in": "r²SCAN", "starting_structure": "a guess, made by putting other elements into another crystal's structure, and relaxing or resizing it with learned potentials"}, "ground_state": {"method": "r²SCAN", "program": "dft", "energy_above_hull_meV_per_atom": 0, "magnetic_order": "none"}, "notes_on_the_results": {"notes": ["The parameters are for atoms at rest. Velocities are for the γ ray of 73 keV. The splitting has the sign of eQVzz, for the ground level's tabulated quadrupole moment Q of +751 mb (Stone, IAEA, INDC(NDS)-0833, 2021).", "By Löwdin's projections in the DFT code, Ir's d orbitals hold 8.71 electrons, and dxy + dx²−y² − (dxz + dyz)/2 − dz² is 0.00, with z along the axis of Vzz. These counts move charge from anions to cations, so they compare only between sites with like neighbours, and to about 0.03 electron. A positive imbalance makes Vzz more positive, but uneven p orbitals, which aren't counted, often outweigh it.", "The isomer shift is against Ir metal, from the density at the nucleus by a straight line that is fitted to the measured shifts of 7 sites. So few sites make the known error itself unsure, and five of them are complex ions, which we calculated in salts of our own choice.", "The remaining notes are on the crystal's structure and ground state.", "Learned potentials relaxed some other structures of this formula and put them higher, and DFT didn't calculate them, so one may still be lower."]}, "run_times": {"this_property": ["r²SCAN single point with electric field gradients (16 atoms, 560 k-points): 2.9 min on 4 vCPUs (Intel Xeon).", "r²SCAN single point with electric field gradients on a coarser k-mesh as a check (16 atoms, 250 k-points): 33 s on 4 vCPUs (Intel Xeon).", "r²SCAN single point (16 atoms, 250 k-points): 14 s on 16 vCPUs (AMD EPYC).", "Together these used 17 vCPU-minutes."]}}